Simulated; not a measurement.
{"formula": "Ca2LaNi3Pt6", "space_group": "R-3m", "property": "Bader charges", "method": {"name": "r²SCAN, with Bader's analysis of the density", "program": "our DFT code", "known_error": "In our tests on over 100 crystals, our DFT code's and VASP's mean charges of an element differed by 0.01 e in the median, and by about 0.3 e at most, in perchlorates, where our DFT code's match a calculation with all the electrons."}, "notes": ["Sites are numbered by element in the order of the structure's list, and are given only where an element's atoms differ by 0.05 e or more.", "A Bader charge is not an oxidation state: in a salt it's usually smaller, and in an alloy it also counts how the atoms share the space.", "Our own script averages the atoms' charges, and gives any maximum of the density on a bond between two like atoms of a non-metal or metalloid to those atoms.", "Electrons between the atoms, as in an electride, count as an atom's unless the density has a maximum there.", "The values leave out spin–orbit coupling.", "The remaining notes are on the crystal's structure and ground state.", "r²SCAN can give a metal moments that are too large, or that the real one lacks, and can choose the wrong order."], "values": {"mean_charges_e": {"Ca": 1.39, "La": 1.68, "Ni": 0.09, "Pt": -0.79}, "charges_of_unlike_sites_e": {"Ni1": -0.01, "Ni2": 0.13}, "mean_basin_volumes_Å3": {"Ca": 12.5, "La": 20.1, "Ni": 12.6, "Pt": 20.8}}, "structure": {"cell": {"a": 5.383, "c": 24.789}, "sites": [["Ca", "6c", 0, 0, 0.1429], ["La", "3a", 0, 0, 0], ["Ni", "3b", 0, 0, 0.5], ["Ni", "6c", 0, 0, 0.3328], ["Pt", "18h", 0.1667, 0.8333, 0.251]], "relaxed_in": "r²SCAN", "starting_structure": "a calculated one from the Open Quantum Materials Database"}, "ground_state": {"method": "r²SCAN", "program": "our DFT code", "energy_above_hull_meV_per_atom": 30, "magnetic_order": "ferromagnetic"}, "run_times": {"this_property": ["Our DFT code, r²SCAN single point with Bader charges (12 atoms, 500 k-points, spin-polarised): 48 s on 16 vCPUs (AMD EPYC)."]}}